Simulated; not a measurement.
{"formula": "Bi2Sn4Se7", "space_group": "C2/m", "property": "Mössbauer parameters", "of": {"nucleus": "119Sn"}, "method": {"name": "r²SCAN+rVV10", "program": "dft", "known_error": "In our tests its isomer shifts missed 27 measured ones by 0.12 mm/s on average, and its splittings were typically a quarter off, and too large for tin(II)."}, "notes": ["The parameters are for atoms at rest. Velocities are for the γ ray of 23.87 keV. The splitting has the sign of eQVzz, for the excited level's tabulated quadrupole moment Q of −132 mb (Stone, IAEA, INDC(NDS)-0833, 2021). A site's number counts its element's sites in the structure's order.", "The isomer shift is against CaSnO₃ or SnO₂, from the density at the nucleus by a straight line that is fitted to the measured shifts of 27 sites. How well it ranks similar crystals hasn't been tested.", "Spin–orbit coupling is left out, which can move the gradients at and beside Bi and Sn. In our tests it moved some heavy elements' by next to nothing, and Bi's in Bi₂Se₃ by over half."], "caution": "The crystal's structure or ground state is in some doubt; see the notes after the results.", "values": {"sites": {"Sn1": {"isomer_shift_mm_per_s": 3.59, "quadrupole_splitting_mm_per_s": 0.16, "Vzz_1e21_V_per_m2": -1.89, "asymmetry": 0.34, "Vzz_axis": "at 72° to its shortest bond (to Se)"}, "Sn2": {"isomer_shift_mm_per_s": 3.57, "quadrupole_splitting_mm_per_s": 0.37, "Vzz_1e21_V_per_m2": -4.38, "asymmetry": 0.2, "Vzz_axis": "along c"}}, "mean_isomer_shift_mm_per_s": 3.58}, "structure": {"cell": {"a": 13.391, "b": 5.937, "c": 9.414, "beta": 98.72}, "sites": [["Bi", "4i", 0.2109, 0, 0.1452], ["Sn", "4i", 0.0744, 0, 0.7337], ["Sn", "4i", 0.3586, 0, 0.5577], ["Se", "2a", 0, 0, 0], ["Se", "4i", 0.1475, 0, 0.4314], ["Se", "4i", 0.2819, 0, 0.8661], ["Se", "4i", 0.4202, 0, 0.2858]], "relaxed_in": "r²SCAN+rVV10", "starting_structure": "a calculated one from the Materials Project"}, "ground_state": {"method": "r²SCAN+rVV10", "program": "dft", "energy_above_hull_meV_per_atom": 58, "magnetic_order": "none"}, "notes_on_the_results": {"notes": ["By Löwdin's projections, Sn1's valence shell holds 1.86 s and 1.77 p electrons, of which the p orbital along the axis of Vzz holds 0.60 electrons, and the two across it 0.59 each on average; Sn2's valence shell holds 1.86 s and 1.78 p electrons, of which the p orbital along the axis of Vzz holds 0.62 electrons, and the two across it 0.58 each on average. These counts move charge from anions to cations, so they compare only between sites with like neighbours, and to about 0.03 electron. In our tests an imbalance of under 0.2 electron followed the gradient poorly. In a few test crystals an s electron was worth about +3.6 mm/s of shift, and a p electron −0.4.", "The remaining notes are on the crystal's structure and ground state.", "The ground state's bands, in r²SCAN+rVV10, touch or overlap only slightly, and that functional can close a real gap."]}, "run_times": {"this_property": ["r²SCAN+rVV10 single point with electric field gradients, 2 runs (13 atoms): 25 s (240 k-points) and 38 s (576 k-points) on 16 vCPUs (AMD EPYC).", "r²SCAN+rVV10 single point (13 atoms, 240 k-points): 32 s on 16 vCPUs (AMD EPYC).", "Together these used 25 vCPU-minutes."]}}